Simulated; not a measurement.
{"formula": "CsScGeSe3", "space_group": "P2_1/m", "property": "Bader charges", "method": {"name": "r²SCAN+rVV10, with Bader's analysis of the density", "program": "our DFT code", "known_error": "In our tests on over 100 crystals, our DFT code's and VASP's mean charges of an element differed by 0.01 e in the median, and by about 0.3 e at most, in perchlorates, where our DFT code's match a calculation with all the electrons."}, "notes": ["Sites are numbered by element in the order of the structure's list, and are given only where an element's atoms differ by 0.05 e or more.", "A Bader charge is not an oxidation state: in a salt it's usually smaller, and in an alloy it also counts how the atoms share the space.", "Our own script averages the atoms' charges, and gives any maximum of the density on a bond between two like atoms of a non-metal or metalloid to those atoms.", "The remaining notes are on the crystal's structure and ground state.", "The gap in r²SCAN+rVV10 is typically 20 to 30% too narrow, by our tests."], "structure": {"cell": {"a": 8.997, "b": 3.91, "c": 11.1, "beta": 113.91}, "sites": [["Cs", "2e", 0.2234, 0.25, 0.2698], ["Sc", "2e", 0.626, 0.25, 0.1526], ["Ge", "2e", 0.1278, 0.25, 0.559], ["Se", "2e", 0.1396, 0.25, 0.782], ["Se", "2e", 0.5976, 0.25, 0.9046], ["Se", "2e", 0.6695, 0.25, 0.4136]], "relaxed_in": "r²SCAN+rVV10", "starting_structure": "a calculated one from the Open Quantum Materials Database"}, "values": {"mean_charges_e": {"Cs": 0.8, "Sc": 1.81, "Ge": 0.58, "Se": -1.06}, "charges_of_unlike_sites_e": {"Se1": -1.03, "Se2": -1.25, "Se3": -0.91}, "mean_basin_volumes_Å3": {"Cs": 36.7, "Sc": 10.7, "Ge": 19.0, "Se": 35.4}}, "ground_state": {"method": "r²SCAN+rVV10", "program": "our DFT code", "energy_above_hull_meV_per_atom": 11, "magnetic_order": "none"}, "notes_on_the_results": {"notes": ["The basins leave out 3% of the cell, where the density is under 0.001 electrons per bohr³."]}, "run_times": {"this_property": ["Our DFT code, r²SCAN+rVV10 single point with Bader charges (12 atoms, 120 k-points): 11 s on 16 vCPUs (AMD EPYC)."]}}